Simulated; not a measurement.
{"formula": "ZnVO3", "space_group": "P-1", "property": "phonon spectrum", "method": {"name": "harmonic phonons by finite displacements in r²SCAN+U", "program": "The DFT code for the forces and phonopy 4.13 for the interpolation, with our own scripts for the force constants and sums", "known_error": "In our tests of r²SCAN on magnetic insulators, mostly with a U, the highest optical frequency at Γ, without any longitudinal shift, was typically 1% from the measured one and at worst 35% (17 crystals), and the entropy, which lacks the spins' part, up to 22% too low (4)."}, "notes": ["The force constants are from frozen waves at 8 distinct wavevectors, on a superlattice that is at least 9 Å across.", "The LO–TO splitting is from Born charges and ε∞ found by perturbation theory with PBEsol+U, on the crystal as relaxed in PBEsol+U, with a U of 2.4 eV on V, so the longitudinal modes and the highest frequency are less sure than the rest.", "The optical frequencies at Γ are without the shift of the longitudinal modes.", "On a superlattice under 10 Å across the displacements may be off by 5% or more, since it has few of the long waves on which they rest.", "The sums over the modes are given whether or not the crystal survives to each temperature, and leave out anharmonicity, thermal expansion and the spins' part.", "An instability between the calculated wavevectors could be missed, as could a weak one to a uniform strain.", "The Debye temperature is that of a Debye spectrum with the same mean frequency, and can lie far from the usual one, which rests on the sound waves.", "The dispersion's lines are in the reciprocal axes of the conventional cell, and run from Γ up to the wave that doubles the primitive cell. A point with * is interpolated, which is least sure for the lowest branches, and can make a real mode imaginary. At ζ = 0 the longitudinal modes have their shift for that direction. On a superlattice under 10 Å across, a low mode with * can be off by half or more, as one was in our test of HfVGe.", "Wavevectors q are in the reciprocal axes of the conventional cell.", "The remaining notes are on the crystal's structure and ground state.", "r²SCAN+U can choose the wrong magnetic order, or give one to a crystal that really has none.", "A U can give moments to a compound with one d electron that really has none, as it does the metal SrVO₃, and VO₂, whose ions really pair.", "With a U, an order of the d orbitals can distort a crystal far more than it really does."], "caution": "Some of these results are doubtful; see the notes after them.", "values": {"has_imaginary_modes": false, "highest_frequency_cm-1": 808, "optical_frequencies_at_gamma_cm-1": [106, 140, 140, 177, 209, 232, 248, 259, 287, 306, 326, 364, 371, 381, 418, 424, 456, 459, 467, 472, 490, 555, 604, 617, 655, 716, 736], "highest_longitudinal_frequency_at_gamma_cm-1": 808, "frequencies_at_zone_boundary_cm-1": {"q = (0, 0, 1/2)": [43, 83, 117, 132, 137, 188, 196, 212, 223, 252, 253, 282, 319, 335, 362, 387, 390, 413, 415, 425, 469, 482, 488, 557, 581, 584, 628, 661, 724, 773], "q = (1/2, 1/2, 0)": [86, 102, 108, 120, 132, 161, 169, 217, 238, 263, 274, 296, 306, 313, 343, 371, 377, 390, 429, 437, 466, 484, 497, 502, 602, 603, 647, 691, 712, 801], "q = (0, 1/2, 0)": [88, 101, 106, 138, 156, 164, 185, 193, 231, 264, 268, 290, 295, 329, 342, 344, 419, 420, 440, 453, 471, 480, 487, 517, 599, 608, 664, 685, 721, 727], "q = (1/2, 0, 1/2)": [88, 91, 115, 117, 134, 174, 178, 192, 229, 257, 269, 303, 307, 335, 350, 360, 390, 402, 423, 425, 454, 463, 470, 508, 569, 613, 652, 682, 763, 766], "q = (1/2, 1/2, 1/2)": [91, 96, 109, 132, 143, 158, 181, 189, 243, 274, 284, 300, 301, 319, 335, 380, 389, 403, 430, 449, 466, 482, 519, 533, 537, 586, 654, 689, 737, 750], "q = (1/2, 0, 0)": [101, 114, 121, 134, 134, 155, 173, 192, 235, 255, 281, 297, 311, 320, 355, 376, 388, 407, 418, 423, 462, 471, 525, 542, 571, 585, 671, 686, 714, 785], "q = (0, 1/2, 1/2)": [102, 103, 114, 126, 146, 168, 189, 193, 197, 230, 264, 281, 289, 346, 347, 377, 392, 394, 418, 461, 464, 471, 502, 561, 576, 620, 630, 688, 719, 751]}, "dispersion_cm-1": {"(ζ, 0, 0)": {"ζ = 0": [0, 0, 0, 106, 140, 176, 184, 209, 232, 248, 260, 306, 313, 326, 366, 381, 393, 418, 449, 459, 467, 471, 472, 490, 594, 617, 655, 657, 736, 800], "ζ = 1/4*": [67, 88, 103, 124, 131, 164, 178, 208, 221, 253, 269, 300, 311, 326, 365, 380, 388, 413, 422, 447, 460, 473, 498, 512, 586, 606, 663, 668, 728, 793], "ζ = 1/2": [101, 114, 121, 134, 134, 155, 173, 192, 235, 255, 281, 297, 311, 320, 355, 376, 388, 407, 418, 423, 462, 471, 525, 542, 571, 585, 671, 686, 714, 785]}, "(0, ζ, 0)": {"ζ = 0": [0, 0, 0, 106, 140, 147, 185, 209, 232, 248, 259, 287, 306, 326, 367, 381, 418, 423, 434, 459, 460, 467, 490, 539, 602, 617, 655, 667, 719, 736], "ζ = 1/4*": [62, 78, 100, 123, 130, 159, 175, 207, 229, 254, 262, 284, 305, 324, 358, 372, 411, 432, 433, 445, 470, 473, 481, 538, 601, 612, 657, 677, 720, 734], "ζ = 1/2": [88, 101, 106, 138, 156, 164, 185, 193, 231, 264, 268, 290, 295, 329, 342, 344, 419, 420, 440, 453, 471, 480, 487, 517, 599, 608, 664, 685, 721, 727]}, "(0, 0, ζ)": {"ζ = 0": [0, 0, 0, 106, 140, 177, 196, 209, 232, 248, 269, 287, 306, 326, 365, 373, 381, 418, 438, 459, 467, 467, 490, 514, 562, 617, 636, 655, 736, 752], "ζ = 1/4*": [23, 56, 112, 122, 131, 161, 190, 226, 235, 247, 251, 285, 319, 327, 364, 375, 389, 415, 427, 441, 465, 479, 490, 530, 573, 605, 631, 659, 728, 765], "ζ = 1/2": [43, 83, 117, 132, 137, 188, 196, 212, 223, 252, 253, 282, 319, 335, 362, 387, 390, 413, 415, 425, 469, 482, 488, 557, 581, 584, 628, 661, 724, 773]}}, "density_of_states": {"bin_width_cm-1": 50, "percent_of_modes": [0, 5, 11, 9, 6, 8, 9, 9, 9, 10, 4, 4, 5, 5, 4, 3, 0]}, "mean_frequency_cm-1": 371, "mean_frequency_by_element_cm-1": {"Zn": 172, "V": 324, "O": 453}, "debye_temperature_of_the_mean_frequency_K": 712, "widest_gap_cm-1": 0, "zero_point_energy_meV_per_atom": 69.0, "vibrational_free_energy_meV_per_atom": {"50 K": 69, "100 K": 68, "200 K": 59, "298 K": 44, "600 K": -38, "1000 K": -203}, "vibrational_entropy_J_per_K_mol_atoms": {"50 K": 1.0, "100 K": 4.2, "200 K": 11.6, "298 K": 18.3, "600 K": 33.1, "1000 K": 45.3}, "isochoric_heat_capacity_J_per_K_mol_atoms": {"50 K": 2.5, "100 K": 7.1, "200 K": 14.6, "298 K": 18.8, "600 K": 23.0, "1000 K": 24.2}, "isochoric_specific_heat_at_298_K_J_per_g_K": 0.571, "mean_on_site_force_constant_N_per_m": {"Zn": 154, "V": 404, "O": 221}, "rms_displacement_along_one_axis_at_298_K_Å": {"Zn": 0.088, "V": 0.067, "O": 0.08}, "rms_displacement_along_one_axis_at_0_K_Å": {"Zn": 0.044, "V": 0.038, "O": 0.054}, "rms_displacement_by_axis_at_298_K_Å": {"Zn": {"a": 0.082, "b": 0.092, "c": 0.078}, "V": {"a": 0.068, "b": 0.066, "c": 0.066}, "O": {"a": 0.077, "b": 0.08, "c": 0.079}}}, "structure": {"cell": {"a": 4.925, "b": 5.081, "c": 5.422, "alpha": 96.04, "beta": 113.23, "gamma": 117.38}, "sites": [["Zn", "2i", 0.2326, 0.1368, 0.3906], ["V", "2i", 0.3058, 0.6642, 0.9563], ["O", "2i", 0.1335, 0.4384, 0.2168], ["O", "2i", 0.242, 0.2747, 0.754], ["O", "2i", 0.4864, 0.0783, 0.2212]], "relaxed_in": "r²SCAN+U (U = 1 eV on V)", "starting_structure": "a calculated one from the Open Quantum Materials Database"}, "ground_state": {"method": "r²SCAN+U", "program": "dft", "energy_above_hull_meV_per_atom": 16, "magnetic_order": "ferromagnetic", "kind_of_order_is_decided_in_this_method": false}, "notes_on_the_results": {"notes": ["The zone's boundary is listed only where a wave doubles the cell. The softest mode there has 46% of its kinetic energy on Zn, 29% on V and 25% on O. Zn moves furthest.", "The spectrum has no gap wider than 6 cm⁻¹.", "The forces are those of its calculated ferromagnetic order at 0 K.", "Its d or f orbitals are ordered, and how its modes split depends on which of their states the search found.", "The remaining notes are on the crystal's structure and ground state.", "The crystal's relaxation began in space group R-3 with 10 atoms in the primitive cell, and didn't keep that symmetry.", "Another structure of this formula, one built by analogy with a form of MgVO₃, in space group Cmcm, lies 11 meV per atom below the crystal.", "The magnetic order is undecided, since the lowest states are too close to rank with confidence."]}, "run_times": {"this_property": ["r²SCAN+U single point, 145 runs (spin-polarised): from 16 s (10 atoms, 288 k-points) to 2.3 min (20 atoms, 144 k-points) on 16 vCPUs, summing to 85 min.", "PBEsol+U single point, 4 runs (10 atoms, spin-polarised): from 8 s (48 k-points, light settings) to 14 s (100 k-points) on 4 vCPUs (AMD EPYC), summing to 43 s.", "PBEsol+U single point (10 atoms, 392 k-points, spin-polarised): 16 s on 16 vCPUs (AMD EPYC).", "PBEsol+U search for the lowest filling of the orbitals, 2 runs (10 atoms, 3×3×3 k-mesh, spin-polarised, light settings): 6 to 20 s each on 4 vCPUs (AMD EPYC).", "PBEsol+U relaxation (10 atoms, 100 k-points, spin-polarised, 11 steps): 16 s on 16 vCPUs (AMD EPYC).", "PBEsol+U single point with band energies, 3 runs (10 atoms, 392 k-points, spin-polarised): from 13 s (bands at 53 k-points) to 17 s (bands at 303 k-points) on 16 vCPUs (AMD EPYC), summing to 44 s.", "PBEsol+U DFPT permittivity and Born charges with their ground state (10 atoms, 252 k-points, further k-points of its own for the field's response, spin-polarised): 51 s on 16 vCPUs (AMD EPYC).", "phonopy, phonon spectrum and thermal properties from given force constants (10 atoms): 7 s on 4 vCPUs (AMD EPYC).", "phonopy, phonon density of states from given force constants (10 atoms): 3 s on 4 vCPUs (AMD EPYC).", "phonopy, phonon dispersion from given force constants (10 atoms): 2 s on 4 vCPUs (AMD EPYC).", "Together these used 23 vCPU-hours."]}}